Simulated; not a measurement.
{"formula": "InCr2VO6", "space_group": "R3", "property": "Raman spectrum", "method": {"name": "harmonic modes at Γ, from force constants by displacements in r²SCAN+U", "program": "The DFT code, with our own scripts for the modes and their symmetries", "known_error": "In our tests on 11 magnets with a gap, ten of them with a U, half of 62 measured Raman lines were met within 1.2%, and nine in ten within 3.8%."}, "notes": ["Only a few kinds of bond are examined in naming a mode's motion, so it may also stretch others.", "Scattering by magnons is left out.", "The remaining notes are on the crystal's structure and ground state.", "In our tests on oxides, the gap in r²SCAN with a U missed measured ones by 0.5 eV on average, and was about as often too wide as too narrow.", "r²SCAN+U can choose the wrong magnetic order, or give one to a crystal that really has none."], "structure": {"cell": {"a": 5.143, "c": 13.78}, "sites": [["In", "3a", 0, 0, 0], ["Cr", "3a", 0, 0, 0.2084], ["Cr", "3a", 0, 0, 0.7143], ["V", "3a", 0, 0, 0.5104], ["O", "9b", 0.0306, 0.3488, 0.7843], ["O", "9b", 0.0584, 0.6983, 0.2796]], "relaxed_in": "r²SCAN+U (U = 1 eV on Cr and 1 eV on V)", "starting_structure": "a calculated one from the Alexandria database"}, "values": {"lines_allowed_by_symmetry": 18, "strongest_line_cm-1": null, "strongest_line_percent_of_area": null, "strongest_line_efficiency_1e-9_per_cm_per_sr": null, "total_efficiency_1e-9_per_cm_per_sr": null, "lines": [{"frequency_cm-1": 167, "symmetry": "A", "kinetic_energy_and_motion": "In 60%, Cr 19%"}, {"frequency_cm-1": 203, "symmetry": "E", "kinetic_energy_and_motion": "In 57%, O 19%"}, {"frequency_cm-1": 268, "symmetry": "A", "kinetic_energy_and_motion": "V 46%, Cr 43%"}, {"frequency_cm-1": 277, "symmetry": "E", "kinetic_energy_and_motion": "Cr 43%, V 42%"}, {"frequency_cm-1": 307, "symmetry": "E", "kinetic_energy_and_motion": "O 88%"}, {"frequency_cm-1": 348, "symmetry": "E", "kinetic_energy_and_motion": "Cr 56%, O 35%"}, {"frequency_cm-1": 358, "symmetry": "A", "kinetic_energy_and_motion": "O 60%, Cr 39%"}, {"frequency_cm-1": 366, "symmetry": "E", "kinetic_energy_and_motion": "O 57%, Cr 26%, V 16%"}, {"frequency_cm-1": 395, "symmetry": "A", "kinetic_energy_and_motion": "Cr 58%, V 20%, O 19%"}, {"frequency_cm-1": 427, "symmetry": "A", "kinetic_energy_and_motion": "O 90%"}, {"frequency_cm-1": 439, "symmetry": "E", "kinetic_energy_and_motion": "O 88%"}, {"frequency_cm-1": 490, "symmetry": "E", "kinetic_energy_and_motion": "O 84%; stretches Cr–O"}, {"frequency_cm-1": 498, "symmetry": "A", "kinetic_energy_and_motion": "O 92%"}, {"frequency_cm-1": 509, "symmetry": "A", "kinetic_energy_and_motion": "O 95%; stretches Cr–O"}, {"frequency_cm-1": 552, "symmetry": "E", "kinetic_energy_and_motion": "O 95%; stretches Cr–O"}, {"frequency_cm-1": 604, "symmetry": "E", "kinetic_energy_and_motion": "O 96%; stretches Cr–O"}, {"frequency_cm-1": 607, "symmetry": "A", "kinetic_energy_and_motion": "O 100%; stretches V–O and Cr–O"}, {"frequency_cm-1": 658, "symmetry": "A", "kinetic_energy_and_motion": "O 99%; stretches Cr–O"}], "optical_modes_by_where_symmetry_allows_them": {"Raman and infrared": "9A + 9E"}}, "ground_state": {"method": "r²SCAN+U", "program": "dft", "energy_above_hull_meV_per_atom": 40, "magnetic_order": "antiferromagnetic"}, "notes_on_the_results": {"notes": ["The lines' areas aren't calculated. The DFT code gives a magnet's only in a GGA, and in PBEsol without a U this one has no gap, or almost none.", "A separate calculation of its harmonic spectrum, by frozen waves, found no imaginary mode at its own wavevectors."]}, "run_times": {"this_property": ["r²SCAN+U finite-difference Γ-point phonons with their ground state (20 atoms, 81 k-points, spin-polarised): 8.2 min on 16 vCPUs (Intel Xeon).", "PBEsol single point (20 atoms, 49 k-points, spin-polarised): 14 s on 4 vCPUs (Intel Xeon).", "Together these used 2.2 vCPU-hours."]}}